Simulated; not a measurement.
{"formula": "BaGa2I4", "space_group": "C2/m", "property": "effective masses", "method": {"name": "r²SCAN+rVV10 without spin–orbit coupling or phonons, as the bare bands' conductivity masses, averaged over each edge's carriers at 300 K", "program": "The DFT code and BoltzTraP2 26.3.1", "known_error": "In our tests against HSE06 with spin–orbit coupling, r²SCAN's mean masses were 8% off for the electrons of 12 semiconductors and 13% off for the holes of nine, which were mostly too light."}, "notes": ["A carrier's mass is the harmonic mean over directions.", "The distance to the next band is the least at one k-point, among the states within 0.1 eV of the edge.", "Spin–orbit coupling on its heavy atoms can change the masses markedly.", "Coordinates of k are in the reciprocal axes of the conventional cell.", "The remaining notes are on the crystal's structure and ground state.", "The gap of a halide in r²SCAN+rVV10 is typically 25 to 35% too narrow, by our tests."], "values": {"electron_mass_mₑ": 0.49, "electron_masses_by_direction_mₑ": {"along b": 0.28, "along c": 0.6, "normal to the bc plane": 1.1}, "electron_density_of_states_mass_mₑ": 0.54, "effective_density_of_conduction_states_at_300_K_per_cm3": 9.9e+18, "conduction_bottom_at": "zone-boundary point k = (1, 0, 0)", "distance_to_the_next_conduction_band_eV": 0.47, "hole_mass_mₑ": 1.6, "hole_masses_by_direction_mₑ": {"at 22° from [10−1]": 0.79, "at 22° from [101]": 2.7, "along b": 3.5}, "hole_density_of_states_mass_mₑ": 5.5, "effective_density_of_valence_states_at_300_K_per_cm3": 3.3e+20, "valence_top_at": "near k = (0, 0.5, 0)", "distance_to_the_next_valence_band_eV": 0.01}, "structure": {"cell": {"a": 17.316, "b": 4.906, "c": 7.741, "beta": 115.2}, "sites": [["Ba", "2a", 0, 0, 0], ["Ga", "4i", 0.2671, 0, 0.2918], ["I", "4i", 0.1245, 0, 0.4843], ["I", "4i", 0.3667, 0, 0.0232]], "relaxed_in": "r²SCAN+rVV10", "starting_structure": "a calculated one from the Alexandria database"}, "ground_state": {"method": "r²SCAN+rVV10", "program": "dft", "energy_above_hull_meV_per_atom": 140, "magnetic_order": "none"}, "run_times": {"this_property": ["r²SCAN+rVV10 single point with band energies, 2 runs (7 atoms, 36 k-points): 9 s (bands at 1 k-point) and 20 s (bands at 60 k-points) on 4 vCPUs (Intel Xeon).", "r²SCAN+rVV10 single point with band energies, 5 runs (7 atoms, 36 k-points): from 9 s (bands at 185 k-points) to 14 s (bands at 320 k-points) on 16 vCPUs (Intel Xeon), summing to 60 s.", "BoltzTraP2, band interpolation and Boltzmann transport (7 atoms, 4 bands, 759 irreducible k-points): 25 s on 4 vCPUs (AMD EPYC).", "Together these used 20 vCPU-minutes."]}}